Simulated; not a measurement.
{"formula": "TaVRu", "space_group": "I4mm", "property": "optical response and colour of a metal", "method": {"name": "r²SCAN", "program": "dft", "known_error": "In our tests on 21 metals, its reflectance near 633 nm missed the measured one by 4 percentage points in the median, but by 19 to 28 in copper, TiN and AuAl₂, and in an earlier test by 38 in VN."}, "notes": ["The spectrum is that of independent particles, without local fields or spin–orbit coupling. The free electrons' damping isn't calculated, but taken as 0.1 eV. The transitions between bands are smeared by 0.1 eV, and their lifetimes, which would smooth peaks and dips, are left out.", "A reflectance is a flat surface's at normal incidence, and the colour is that of its mirror reflection in daylight. They and ε are means over polarisations. The film is free-standing and has that mean ε, and the sunlight is AM1.5G. The sphere is far smaller than the wavelength, and a value for a range is a mean over photon energy. The dip is the lowest clear local minimum from 390 to 750 nm, and its place is only rough.", "These are the figures of the magnetic order that is given, and can change much with that order. The plasma energy and colour can be far off if the moments are false.", "The lowest plasmon is taken as the first energy at which ε₁ rises through zero with an ε₂ under 2, or under 5 if that zero is sharp. The strongest peak of energy loss can lie far higher. Over 8 eV ε₁ often grazes zero, so the plasmon can be many eV wide, and another zero could have counted. Its energy hasn't been tested against measurement."], "caution": "The crystal's structure or ground state is in some doubt; see the notes after the results.", "values": {"unscreened_plasma_energy_of_free_electrons_eV": 4.21, "least_unscreened_plasma_energy_over_polarisations_eV": 3.35, "polarisation_of_plasmon_and_onset": "across c", "lowest_plasmon_eV": 10.58, "interband_onset_eV": null, "reflectance_percent": {"450 nm": 60, "550 nm": 59, "633 nm": 57, "650 nm": 56}, "permittivity_at_633_nm": {"ε1": 11, "ε2": 31}, "dip_in_reflectance": {"wavelength_nm": 740, "reflectance_percent": 55}, "interband_ε2": {"0.5 eV": 103, "0.75 eV": 59, "1 eV": 39, "1.25 eV": 30, "1.5 eV": 27, "2 eV": 31, "3 eV": 26, "5 eV": 13}, "colour_CIELAB": {"L*": 81, "a*": -1, "b*": -1, "C*": 2}, "sunlight_absorbed_by_an_opaque_piece_percent": 38, "daylight_through_a_10_nm_film_percent": 12, "width_of_hyperbolic_range_eV": 0.0, "absorption_of_a_small_sphere_in_water_um2_per_um3": {"400 to 700 nm": 8.3, "700 to 1350 nm": 4.4}, "mean_interband_ε2_from_800_to_2500_nm": 47}, "structure": {"cell": {"a": 3.084, "c": 9.398}, "sites": [["Ta", "2a", 0, 0, 0], ["V", "2a", 0, 0, 0.3312], ["Ru", "2a", 0, 0, 0.6714]], "relaxed_in": "r²SCAN", "starting_structure": "a calculated one from the Alexandria database"}, "ground_state": {"method": "r²SCAN", "program": "dft", "energy_above_hull_meV_per_atom": 56, "magnetic_order": "antiferromagnetic", "kind_of_order_is_decided_in_this_method": false}, "notes_on_the_results": {"notes": ["The free electrons' plasma energy is 4.21 eV (4.6 across c and 3.4 along c). The plasmon is given for light polarised across c, where the crystal conducts best. That polarisation's ε₁ first rises through zero at 1.35 eV, but with an ε₂ of 25 that is too damped to count as a plasmon. The lowest zero that is sharp, or has little loss, is the plasmon at 10.58 eV.", "Up to 8 eV, the mean ε₂ of the transitions between bands has a local peak of 34 at 2.3 eV. For light polarised across c, the ε₂ of the transitions between bands is already over 1 at 0.3 eV, the lowest energy that is looked at, so no onset is given. A clear window, in which it stays under 1 just above the plasmon, is looked for only where the plasmon lies under 5 eV.", "The absorption of a small sphere of it in water has no strong, clear peak between 0.5 and 5 eV, but rises to 39 μm² per μm³ by 5 eV. The sphere's plasmon needs ε₁ near −3.5 and a small ε₂.", "From 2.47 eV to 2.90 eV, ε₁ is negative for one polarisation and positive for another, and that is the widest of several such stretches. But to count as hyperbolic it has to be larger in size than ε₂ in both, and no such range is 0.05 eV wide. Within that stretch it comes nearest at 2.70 eV, where ε is −3.1 + 29i across c and 3.2 + 30i along c.", "The remaining notes are on the crystal's structure and ground state.", "The magnetic order is undecided, since the lowest states are too close to rank with confidence. DFT often gives a metal weak moments that the real one lacks, so this one's may not be real."]}, "run_times": {"this_property": ["r²SCAN single point with independent-particle optics (6 atoms, 2,250 k-points, 102 bands, k·p interpolation between the k-points, spin-polarised): 81 s on 16 vCPUs (AMD EPYC)."]}}